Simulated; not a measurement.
{"formula": "Y5Pd4Ag", "space_group": "P4/mmm", "property": "orbital make-up of the electronic states", "method": {"name": "r²SCAN, with Löwdin's projections of the states", "program": "our DFT code", "known_error": "In our tests on 61 crystals, our DFT code and VASP agreed within 0.05 eV on a centre and 1 point on a share nine times in ten, but another choice of orbitals often changes a share by 10 to 60% of itself, and typically moves a centre by 0.1 eV, or by 0.3 for an early metal's d and 0.7 for a metal's p."}, "notes": ["Our DFT code projects the states on free atoms' orbitals, made orthogonal by Löwdin's method, and our own script averages over energy, so counts and shares are approximate.", "A shell's centre is the mean energy of the middle 80% of its filled states, over all its element's atoms, and its marks are the means around their 10% and 90% points. Its count includes its share of the bonds, so a formally empty shell has one too.", "Energies are from the Fermi level, and states are counted down to −12 eV, or −17 for Y 4d. A shell may have gaps between its marks, so its centre is a mean and needn't be a level. Weight in a distant band can pull a mark far out, and the centre too.", "Densities of states are of both spins, and are converged to about 5%, except beside narrow peaks and in dips. Those at the Fermi level are averaged over about 0.1 eV, so beside a steep edge they take in its tail.", "The rest of the states lies in shells that aren't named, such as most elements' outer s, or in no orbital, as between the atoms. Most metals' empty p shells aren't projected on, so their neighbours' counts and shares take in part of that weight.", "The d shell of Y is wide enough to take in part of the neighbours' states, so its weight in the filled states and at the Fermi level can be too high."], "structure": {"cell": {"a": 3.513, "c": 17.734}, "sites": [["Y", "1a", 0, 0, 0], ["Y", "2g", 0, 0, 0.1965], ["Y", "2g", 0, 0, 0.3924], ["Pd", "2h", 0.5, 0.5, 0.0983], ["Pd", "2h", 0.5, 0.5, 0.2961], ["Ag", "1d", 0.5, 0.5, 0.5]], "relaxed_in": "r²SCAN", "starting_structure": "a calculated one from the Alexandria database"}, "values": {"filled_shells": {"Y 4d": {"electrons_per_atom": 2.0, "centre_eV": -2.32, "lower_mark_eV": -4.4, "upper_mark_eV": -0.3}, "Pd 4d": {"electrons_per_atom": 9.3, "centre_eV": -3.42, "lower_mark_eV": -4.1, "upper_mark_eV": -2.5}, "Ag 4d": {"electrons_per_atom": 9.7, "centre_eV": -5.38, "lower_mark_eV": -5.7, "upper_mark_eV": -4.8}}, "states_at_the_fermi_level_per_eV_per_atom": 0.6, "mean_states_per_eV_per_atom_in_ranges_from_the_fermi_level": {"−1.5 to 0 eV": 0.47, "−0.3 to 0 eV": 0.57, "0 to 0.3 eV": 0.68, "0 to 1.5 eV": 0.94}, "shares_at_the_fermi_level_percent": {"Y 4d": 59, "Pd 4d": 12, "Ag 4d": 1, "the rest": 27}, "states_at_the_fermi_level_per_eV_per_atom_of_its_element": {"Y 4d": 0.71, "Pd 4d": 0.19, "Ag 4d": 0.063}}, "ground_state": {"method": "r²SCAN", "program": "our DFT code", "energy_above_hull_meV_per_atom": 29, "magnetic_order": "none"}, "notes_on_the_results": {"notes": ["Within 1.5 eV of the Fermi level the density of states, per eV and atom and averaged over about 0.1 eV, is highest (1.53) at +1.25 eV. It stays above half of that from +0.53 to +1.43 eV. Within 1.5 eV of the Fermi level it is lowest (0.34) at −1.20 eV."]}, "run_times": {"this_property": ["Our DFT code, r²SCAN single point with density of states (10 atoms, 300 k-points, 1,444-point k-mesh for the density of states): 22 s on 16 vCPUs (AMD EPYC)."]}}